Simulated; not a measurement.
{"formula": "Sc6RuGa5", "space_group": "Cmmm", "property": "electric field gradients and quadrupole couplings", "method": {"name": "r²SCAN", "program": "dft", "known_error": "In our tests on 74 crystals, 83 quadrupole couplings of various elements lay typically 10% from the measured ones, and within 25% four times in five, though small ones can be far off."}, "notes": ["The gradients are for atoms at rest. Vzz is the tensor's principal value of largest size. A coupling is the size of eQVzz/h, for the isotope's tabulated quadrupole moment Q (Stone, IAEA, INDC(NDS)-0833, 2021). A site's number counts its element's sites in the structure's order."], "caution": "Some of these results are doubtful; see the notes after them.", "structure": {"cell": {"a": 4.668, "b": 14.009, "c": 6.65}, "sites": [["Sc", "4k", 0, 0, 0.2511], ["Sc", "8n", 0, 0.3354, 0.2445], ["Ru", "2b", 0.5, 0, 0], ["Ga", "2c", 0.5, 0, 0.5], ["Ga", "4i", 0, 0.1605, 0], ["Ga", "4j", 0, 0.1701, 0.5]], "relaxed_in": "r²SCAN", "starting_structure": "a calculated one from the Alexandria database"}, "values": {"sites": {"Sc1": {"Vzz_1e21_V_per_m2": -1.92, "asymmetry": 0.55, "isotope": "45Sc", "quadrupole_coupling_size_MHz": 10.2, "highest_NQR_line_MHz": 2.12}, "Sc2": {"Vzz_1e21_V_per_m2": -1.72, "asymmetry": 0.25, "isotope": "45Sc", "quadrupole_coupling_size_MHz": 9.17, "highest_NQR_line_MHz": 1.95}, "Ru": {"Vzz_1e21_V_per_m2": 2.4, "asymmetry": 0.34, "isotope": "101Ru", "quadrupole_coupling_size_MHz": 26.7, "highest_NQR_line_MHz": 7.84}, "Ga1": {"Vzz_1e21_V_per_m2": -0.68, "asymmetry": 0.4, "Vzz_axis": "along a", "isotope": "69Ga", "quadrupole_coupling_size_MHz": 2.81, "highest_NQR_line_MHz": 1.44}, "Ga2": {"Vzz_1e21_V_per_m2": -1.39, "asymmetry": 0.62, "Vzz_axis": "along a", "isotope": "69Ga", "quadrupole_coupling_size_MHz": 5.74, "highest_NQR_line_MHz": 3.05}, "Ga3": {"Vzz_1e21_V_per_m2": -0.62, "asymmetry": 0.64, "Vzz_axis": "along c", "isotope": "69Ga", "quadrupole_coupling_size_MHz": 2.58, "highest_NQR_line_MHz": 1.37}}}, "ground_state": {"method": "r²SCAN", "program": "dft", "energy_above_hull_meV_per_atom": 14, "magnetic_order": "none"}, "notes_on_the_results": {"notes": ["By Löwdin's projections, Ga1's p orbital along the axis of Vzz holds 0.86 electrons, and the two across it 0.88 each on average; Ga2's p orbital along the axis of Vzz holds 0.91 electrons, and the two across it 0.85 each on average; Ga3's p orbital along the axis of Vzz holds 0.85 electrons, and the two across it 0.84 each on average. These counts move charge from anions to cations, so they compare only between sites with like neighbours, and to about 0.03 electron. In our tests an imbalance of under 0.2 electron followed the gradient poorly.", "At Sc1, Sc2 and Ru, a coarser mesh of k-points may change the gradient by up to a quarter, or by 0.04 × 10²¹ V/m² where it is small."]}, "run_times": {"this_property": ["r²SCAN single point with electric field gradients, 2 runs (12 atoms): 10 s (432 k-points) and 18 s (900 k-points) on 16 vCPUs (AMD EPYC).", "r²SCAN single point (12 atoms, 432 k-points): 15 s on 16 vCPUs (AMD EPYC).", "Together these used 11 vCPU-minutes."]}}